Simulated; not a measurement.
{"formula": "BaYAuSi3", "space_group": "Fmmm", "property": "relaxed structure and formation energy", "method": {"name": "r²SCAN", "program": "our DFT code", "known_error": "On alloys and other crystals with few anions or none in our tests, it missed measured formation enthalpies by 0.05 eV per atom and volumes by 1.5% on average. Its competing phases and elements may have used any of our builds. Put on one zero, their energies agreed within 0.13 meV per atom in nine of ten, but about one magnetic run in fifty ended in another state."}, "notes": ["A learned potential took the relaxation's first steps, and DFT finished it. No distortion of lower symmetry was looked for, except any that an order of spins or orbitals brings, so the crystal may be unstable against one.", "The values with spin–orbit coupling rest on a further run, with no atom moved. All the others leave it out. In our tests on six compounds, our DFT code and VASP differed by 0.01 eV per atom on average in the coupling's effect on the formation energy.", "The hull is built from a list of measured and predicted phases of these elements, in the same method. Most of those were relaxed by a learned potential and then loosely by DFT, which in a few left the potential's cell as it was.", "In our tests the cohesive energies of 22 transition metals missed by 0.4 eV per atom on average, and a compound carries its elements' errors in proportion.", "The states at the Fermi level are averaged over about 0.1 eV.", "A label such as Si1 counts that element's sites, in the structure's order.", "Our list of phases has no other structure of this formula, so none was compared."], "values": {"formation_energy_eV_per_atom": -0.661, "energy_above_hull_meV_per_atom": 91, "cohesive_energy_eV_per_atom": 4.59, "band_gap_eV": 0.0, "states_at_fermi_level_per_eV_per_atom": 0.48, "unenhanced_sommerfeld_coefficient_mJ_per_K2_per_mol_of_atoms": 1.13, "density_g_per_cm3": 6.13, "volume_Å3_per_atom": 22.92, "magnetic_order": "none", "formation_energy_with_spin_orbit_eV_per_atom": -0.673, "band_gap_with_spin_orbit_eV": 0.0, "states_at_fermi_level_with_spin_orbit_per_eV_per_atom": 0.49, "dimensions_of_bonding": 3, "is_polar": false, "nearest_neighbours_Å": {"Si–Si": 2.3, "Au–Si": 2.43, "Y–Si": 3.14, "Ba–Au": 3.35}, "neighbours": {"Ba": "4 Au at 3.35 Å and 8 Si (4 at 3.35 and 4 at 3.38 Å)", "Y": "10 Si (2 at 3.14, 4 at 3.17 and 4 at 3.38 Å) and 2 Au at 3.32 Å", "Au": "3 Si (2 at 2.43 and 1 at 2.69 Å), 2 Y at 3.32 Å and 4 Ba at 3.35 Å", "Si1": "2 Si at 2.36 Å (121° apart), 1 Au at 2.69 Å, 2 Y at 3.14 Å and 4 Ba at 3.35 Å", "Si2": "2 Si at 2.30 and 2.36 Å, 1 Au at 2.43 Å, 4 Y (2 at 3.17 and 2 at 3.38 Å) and 2 Ba at 3.38 Å"}, "lowest_mixture_of_other_formulas": [{"formula": "Ba2AuSi3", "space_group": "Fddd", "share_of_atoms": 0.5, "formation_energy_eV_per_atom": -0.658, "structure_is_by_analogy": true}, {"formula": "Y2AuSi3", "space_group": "Fmmm", "share_of_atoms": 0.5, "formation_energy_eV_per_atom": -0.846, "structure_is_from": "OQMD"}], "energy_above_that_mixture_meV_per_atom": 91}, "structure": {"cell": {"a": 8.334, "b": 9.003, "c": 14.664}, "sites": [["Ba", "8f", 0.25, 0.25, 0.25], ["Y", "8h", 0, 0.2363, 0], ["Au", "8i", 0, 0, 0.3413], ["Si", "8i", 0, 0, 0.1579], ["Si", "16n", 0.2456, 0, 0.0784]], "relaxed_in": "r²SCAN", "before_relaxation": {"source": "a calculated one from the Open Quantum Materials Database", "space_group": "Fmmm", "cell": {"a": 8.387, "b": 8.996, "c": 14.736}, "sites": [["Ba", "8f", 0.25, 0.25, 0.25], ["Y", "8h", 0, 0.2346, 0], ["Au", "8i", 0, 0, 0.3414], ["Si", "8i", 0, 0, 0.158], ["Si", "16n", 0.2447, 0, 0.0783]]}}, "notes_on_the_results": {"notes": ["The formation energy is relative to bcc Ba, hcp Y (ferromagnetic in r²SCAN, unlike the real metal; the moments lower that metal by about 40 meV per Y atom), fcc Au and diamond Si.", "No lower state came from starting with parallel or opposed spins."]}, "run_times": {"relaxation_and_ground_state": ["The learned potential PET-MAD, first guess at the structure, which DFT may not use (12 atoms): 14 s on 4 vCPUs (AMD EPYC).", "Our DFT code, r²SCAN single point, 7 runs (12 atoms): from 13 s (128 k-points, light settings) to 36 s (128 k-points, spin-polarised, light settings) on 4 vCPUs (Intel Xeon), summing to 2.9 min.", "Our DFT code, r²SCAN single point, 5 runs: from 7 s (12 atoms, 360 k-points) to 27 s (24 atoms, 64 k-points, spin-polarised, light settings) on 16 vCPUs, summing to 80 s.", "Our DFT code, r²SCAN relaxation (12 atoms, 147 k-points, 5 steps): 10 s on 16 vCPUs (Intel Xeon).", "Our DFT code, r²SCAN single point with band energies (12 atoms, 189 k-points, bands at 160 k-points): 30 s on 16 vCPUs (Intel Xeon).", "Our DFT code, r²SCAN single point with density of states (12 atoms, 75 k-points, 600-point k-mesh for the density of states): 16 s on 16 vCPUs (Intel Xeon).", "Our DFT code, r²SCAN+SOC single point with density of states (12 atoms, 75 k-points, 600-point k-mesh for the density of states): 19 s on 16 vCPUs (AMD EPYC).", "Together these used 54 vCPU-minutes."]}}